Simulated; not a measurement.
{"material": "amorphous La₅₇Hf₂₂Zr₁₆Si₅ oxynitride with 16% N", "family": "amorphous high-κ oxides", "design": {"base": "La", "second": "Si", "second_percent": 5, "third": "Hf", "third_percent": 22, "fourth": "Zr", "fourth_percent": 16, "nitrogen": 16}, "nominal_atomic_percent": {"Hf": 8.5, "La": 22.03, "N": 9.82, "O": 51.54, "Si": 1.93, "Zr": 6.18}, "method": "One cell of this glass, which learned potentials quenched from the melt and DFT then relaxed. One cell's values scatter about the glass's. Springs kept the hot anions from pairing. So fast a quench leaves more disorder than a real glass has, and the composition may really crystallise or unmix. VASP then calculated the cells in r²SCAN+rVV10 at one k-point, without spin. A cell counts as relaxed if no force is over 0.15 eV/Å. A learned potential proposes how the ions follow a strain or a field, and directions in which it slides are pinned. That can leave one cell's modulus a fifth too high. The moduli are Voigt's averages, an upper bound. Neighbours are counted within 1.32 times the cation's usual distance to its three nearest anions, and their means are over the cations. The mean bond length averages each kind of bond's median. The formation energy is from the elements' crystals and molecules, whose runs had their own cutoff and k-meshes, with no correction. The electrons' responses are plain r²SCAN's. The spectrum is of independent electrons on a finer mesh, with the empty bands raised by HSE06's shift. Tauc's line is fitted where α is 30,000 to 200,000 per cm, and no gap is given where it ends well below the cells' lowest transitions. The index is at 633 nm, from ε∞ in a finite field, with that spectrum's dispersion.", "check_against_measurements": {"summary": "Against measurements on dense films and bulk glasses of oxides and oxynitrides, this method's mean error, and its root-mean-square error in a change, were: density 1% low and 5% (45 cases); Young's modulus 18% low and 21% (29 cases); index 1% high and 3% (34 cases); dielectric constant κ 3% low and 37% (76 cases); Tauc gap 13% low and 23% (31 cases, and 1 with no value). Over amorphous materials of all sorts, they were 1% high and 2% for 50 bond lengths, and 1% high and 13% for 53 coordination numbers. No formation energy or thermal conductivity was compared.", "properties": {"density": {"bar": "met", "least_change_taken_as_resolved": "12%"}, "Young's modulus": {"bar": "missed, with an error in a change of 21% (23% among films), against a bar of 11% and 64% for predicting no change", "least_change_taken_as_resolved": "26%"}, "refractive index": {"bar": "missed, with an error in a change of 4.1% among films, against a bar of 3.5% and 19% for predicting no change", "least_change_taken_as_resolved": "7%"}, "dielectric constant κ": {"bar": "missed, with an error in a change of 37% (45% among films), against a bar of 15% and 90% for predicting no change", "least_change_taken_as_resolved": "57%"}, "Tauc gap": {"bar": "missed, with an error in a change of 23%, against a bar of 9% and 39% for predicting no change", "least_change_taken_as_resolved": "26%"}, "mean bond length": {"bar": "missed, with an error in a change of 2.7% among films, against a bar of 2% and 22% for predicting no change", "least_change_taken_as_resolved": "4%"}, "mean coordination number": {"bar": "missed, with an error in a change of 13% (15% among films), against a bar of 10% and 69% for predicting no change", "least_change_taken_as_resolved": "17%"}}}, "known_limit": "In the comparison with measurements, five of nine films with much La or Zr had a calculated κ of 1.6 to 1.8 times the measured one, though two of LaLuO₃ had a third too little. So a rise in κ that comes from adding either may not be real.", "atoms_in_the_cell": {"Hf": 9, "La": 22, "N": 10, "O": 52, "Si": 2, "Zr": 6}, "density_g_per_cm3": 6.53, "youngs_modulus_gpa": 101.458, "mean_coordination": 6.077, "mean_bond_length_angstrom": 2.326, "formation_energy_ev_per_atom": -3.328, "static_dielectric_constant": 22.808, "refractive_index": 2.144, "tauc_gap_ev": 3.853, "bulk_modulus_gpa": 88.887, "shear_modulus_gpa": 38.731, "electronic_dielectric_constant": 4.405, "hse06_gap_between_levels_at_gamma_ev": 3.764, "failures": [], "structure_from_the_learned_potential": {"cubic_cell_side_angstrom": 11.692, "positions_angstrom": {"Hf": [[7.708, 5.018, 8.684], [6.755, 11.45, 8.208], [3.136, 3.429, 4.689], [9.203, 3.786, 0.019], [7.578, 9.957, 2.759], [9.544, 2.031, 8.934], [10.645, 8.928, 5.144], [2.063, 1.151, 2.566], [5.244, 11.298, 11.06]], "La": [[9.515, 5.81, 5.862], [5.194, 0.702, 4.706], [8.808, 0.2, 5.534], [5.435, 6.189, 3.466], [0.617, 1.156, 5.848], [11.327, 10.825, 8.503], [10.504, 7.467, 2.025], [1.03, 2.056, 11.064], [0.775, 4.08, 7.707], [11.06, 3.522, 3.244], [1.67, 9.992, 11.432], [2.037, 7.493, 7.701], [4.737, 5.555, 7.363], [8.17, 8.416, 8.325], [3.849, 1.944, 8.084], [2.328, 6.422, 1.373], [10.935, 11.327, 2.518], [8.775, 10.898, 10.98], [4.986, 7.667, 10.396], [5.263, 9.144, 5.682], [10.895, 6.936, 10.253], [4.439, 3.17, 1.393]], "N": [[3.855, 2.007, 3.395], [11.605, 4.734, 5.366], [8.705, 3.359, 7.665], [5.681, 1.016, 9.417], [3.135, 5.136, 3.538], [3.48, 6.035, 9.646], [2.432, 3.316, 9.362], [6.273, 8.514, 3.309], [6.643, 10.181, 9.971], [8.828, 0.121, 8.529]], "O": [[2.865, 8.255, 2.924], [4.902, 3.343, 5.886], [1.422, 9.349, 9.028], [4.102, 10.376, 3.757], [2.842, 9.442, 6.11], [8.8, 3.027, 1.896], [10.419, 1.291, 4.221], [9.83, 9.083, 9.862], [9.84, 8.088, 6.761], [9.232, 6.237, 8.69], [7.659, 4.421, 10.633], [0.238, 1.816, 1.688], [4.684, 7.146, 1.293], [7.174, 9.929, 6.833], [1.368, 2.586, 3.95], [4.969, 6.956, 5.59], [6.244, 10.458, 1.267], [7.066, 11.454, 3.935], [8.414, 1.924, 10.774], [11.327, 1.759, 8.096], [10.648, 3.268, 10.442], [1.822, 0.113, 7.655], [4.718, 11.325, 7.102], [6.822, 1.167, 6.59], [2.453, 5.493, 6.403], [5.768, 1.441, 0.323], [6.495, 4.238, 2.503], [7.171, 5.269, 6.548], [3.44, 11.314, 9.962], [1.561, 11.565, 4.201], [2.844, 1.599, 0.764], [4.149, 8.562, 8.325], [6.482, 6.661, 8.851], [9.97, 5.583, 0.449], [2.522, 4.435, 0.136], [1.493, 11.021, 1.724], [0.6, 7.866, 0.353], [2.316, 2.667, 6.447], [10.968, 10.73, 6.147], [11.523, 11.58, 10.768], [0.448, 6.155, 8.632], [0.082, 9.302, 3.378], [6.016, 3.633, 8.368], [8.869, 4.681, 3.836], [0.438, 5.937, 2.742], [9.2, 9.862, 1.417], [4.052, 9.607, 0.114], [7.43, 2.612, 4.382], [0.865, 7.888, 5.38], [9.258, 10.079, 4.112], [4.765, 3.822, 10.777], [9.863, 7.331, 4.149]], "Si": [[3.256, 4.478, 10.314], [7.849, 3.623, 3.146]], "Zr": [[2.061, 9.585, 4.221], [1.325, 5.996, 4.652], [6.985, 3.178, 6.398], [4.668, 9.146, 2.085], [6.378, 2.548, 10.419], [3.176, 10.422, 8.132]]}}, "structure_relaxed_by_dft": {"cubic_cell_side_angstrom": 11.662, "positions_angstrom": {"Hf": [[7.684, 4.994, 8.697], [6.733, 11.408, 8.181], [3.121, 3.457, 4.691], [9.224, 3.75, 0.043], [7.562, 9.918, 2.75], [9.543, 2.01, 8.927], [10.614, 8.922, 5.126], [2.045, 1.178, 2.549], [5.225, 11.286, 11.039]], "La": [[9.542, 5.821, 5.942], [5.178, 0.766, 4.699], [8.76, 0.214, 5.515], [5.411, 6.167, 3.46], [0.615, 1.159, 5.827], [11.237, 10.721, 8.442], [10.462, 7.464, 2.014], [1.04, 1.997, 11.001], [0.791, 4.038, 7.695], [11.012, 3.536, 3.254], [1.635, 9.971, 11.385], [2.04, 7.458, 7.657], [4.749, 5.562, 7.353], [8.118, 8.393, 8.318], [3.88, 1.93, 8.103], [2.307, 6.396, 1.357], [10.897, 11.32, 2.514], [8.721, 10.856, 10.981], [4.953, 7.677, 10.37], [5.266, 9.165, 5.623], [10.882, 6.899, 10.203], [4.418, 3.186, 1.386]], "N": [[3.832, 2.042, 3.379], [11.6, 4.725, 5.369], [8.691, 3.338, 7.679], [5.717, 1.009, 9.43], [3.131, 5.14, 3.49], [3.447, 6.026, 9.603], [2.421, 3.299, 9.333], [6.258, 8.476, 3.266], [6.593, 10.115, 9.925], [8.818, 0.091, 8.502]], "O": [[2.883, 8.222, 2.909], [4.932, 3.42, 5.81], [1.409, 9.284, 9.008], [4.062, 10.38, 3.69], [2.835, 9.45, 6.069], [8.787, 3.022, 1.926], [10.374, 1.319, 4.205], [9.757, 9.018, 9.886], [9.886, 8.149, 6.813], [9.204, 6.219, 8.655], [7.672, 4.386, 10.644], [0.236, 1.862, 1.655], [4.658, 7.141, 1.231], [7.159, 9.897, 6.801], [1.365, 2.606, 3.938], [4.999, 6.962, 5.576], [6.271, 10.444, 1.235], [6.972, 11.322, 3.999], [8.443, 1.884, 10.788], [11.309, 1.737, 8.074], [10.655, 3.269, 10.398], [1.756, 0.055, 7.618], [4.711, 11.322, 7.099], [6.789, 1.205, 6.611], [2.486, 5.443, 6.342], [5.776, 1.452, 0.355], [6.468, 4.205, 2.526], [7.192, 5.287, 6.58], [3.429, 11.332, 9.897], [1.542, 11.555, 4.162], [2.858, 1.57, 0.745], [4.14, 8.533, 8.263], [6.469, 6.636, 8.889], [9.949, 5.565, 0.464], [2.526, 4.42, 0.137], [1.465, 11.008, 1.704], [0.59, 7.849, 0.351], [2.375, 2.62, 6.44], [10.932, 10.739, 6.087], [11.473, 11.535, 10.717], [0.408, 6.128, 8.525], [0.083, 9.278, 3.363], [6.007, 3.618, 8.335], [8.787, 4.584, 3.981], [0.419, 5.914, 2.738], [9.21, 9.811, 1.418], [4.026, 9.63, 0.11], [7.36, 2.476, 4.348], [0.866, 7.874, 5.362], [9.233, 10.067, 4.082], [4.753, 3.804, 10.718], [9.793, 7.324, 4.169]], "Si": [[3.243, 4.47, 10.278], [7.809, 3.555, 3.177]], "Zr": [[2.062, 9.574, 4.18], [1.323, 5.992, 4.626], [6.991, 3.207, 6.359], [4.651, 9.122, 2.059], [6.39, 2.549, 10.439], [3.148, 10.39, 8.086]]}}, "run_times": ["melt and quench on the learned potential PET-MAD-S 1.6 (with VASP's single points, to correct its pressure), 6 runs (96 to 101 atoms): 6,583 to 8,372 s each on 4 vCPUs (AMD EPYC).", "r²SCAN+rVV10 relaxation in VASP, 6 runs (96 to 101 atoms): 596 to 3,180 s each on 16 vCPUs (AMD EPYC, Intel Xeon).", "r²SCAN response to a field in VASP, 4 runs (98 to 101 atoms): 2,657 to 7,545 s each on 16 vCPUs (AMD EPYC, Intel Xeon).", "r²SCAN response to a field in VASP (again, by damped steps, as the Born charges had missed their sum rule) (101 atoms): 7,464 s on 16 vCPUs (AMD EPYC).", "r²SCAN+rVV10 force constants in VASP, 4 runs (98 to 101 atoms): 1,227 to 3,517 s each on 16 vCPUs (AMD EPYC, Intel Xeon).", "r²SCAN+rVV10 elastic constants in VASP, 6 runs (96 to 101 atoms): 1,366 to 4,557 s each on 16 vCPUs (AMD EPYC, Intel Xeon).", "HSE06 levels in VASP, 4 runs (98 to 101 atoms): 406 to 693 s each on 16 vCPUs (AMD EPYC, Intel Xeon).", "r²SCAN optical spectrum in VASP, 4 runs (98 to 101 atoms): 1,488 to 2,126 s each on 16 vCPUs (AMD EPYC, Intel Xeon)."]}